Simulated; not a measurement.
{"formula": "BiAlO3", "space_group": "Pmc2_1", "property": "refractive index and optical absorption", "method": {"name": "r²SCAN by independent particles, moved to HSE06's gap, without excitons, local fields, phonons or spin–orbit coupling", "program": "dft", "known_error": "In our tests on 54 crystals with direct gaps over 1.2 eV, it missed the refractive index measured below the gap by 3% on average, while Abbe numbers were about a quarter too high, and absorption near the edge was often only half the measured."}, "notes": ["If p, d or f levels of Bi form a band edge, spin–orbit coupling mixes them, which can shrink the spread between polarisations.", "The onsets share the error of HSE06's gap. In our tests on 56 compounds of Tl, Pb or Bi, HSE06 without spin–orbit coupling missed the measured gap by 0.5 eV on average, and was usually too wide.", "Coordinates of k are in the reciprocal axes of the conventional cell.", "The remaining notes are on the crystal's structure and ground state.", "With spin–orbit coupling a gap in r²SCAN is usually too narrow, so it needn't be nearer the real one than the gap without."], "caution": "Some of these results are doubtful; see the notes after them.", "structure": {"cell": {"a": 3.637, "b": 5.593, "c": 5.75}, "sites": [["Bi", "2a", 0, 0.1952, 0], ["Al", "2b", 0.5, 0.2953, 0.4372], ["O", "2a", 0, 0.2381, 0.3819], ["O", "2b", 0.5, 0.0222, 0.6247], ["O", "2b", 0.5, 0.4635, 0.144]], "relaxed_in": "r²SCAN", "starting_structure": "a calculated one from the Alexandria database"}, "values": {"refractive_index_at_long_wavelengths": 2.22, "electronic_permittivity": 4.93, "refractive_index_at_589_nm": 2.29, "refractive_index_at_589_nm_by_polarisation": {"along a": 2.37, "along b": 2.28, "along c": 2.22}, "birefringence_at_long_wavelengths": 0.128, "birefringence_at_589_nm": 0.145, "abbe_number": 25, "onset_of_direct_absorption_at_1_per_μm_eV": 4.07, "onset_above_band_gap_eV": 0.47, "onset_of_direct_absorption_at_10_per_μm_eV": 4.77, "direct_absorption_at_589_nm_per_μm": 0, "efficiency_of_an_ideal_solar_cell_0.5_μm_thick_by_direct_absorption_percent": 0.0}, "ground_state": {"method": "r²SCAN", "program": "dft", "energy_above_hull_meV_per_atom": 59, "magnetic_order": "none"}, "notes_on_the_results": {"notes": ["Every transition is moved up by 0.65 eV, which makes the least direct gap 4.02 eV, as in HSE06. The band gap in HSE06 is 3.60 eV, and without phonons nothing is absorbed between the two.", "The transition across r²SCAN's least direct gap, at a point near k = (0, 0.5, 0.42), is allowed: its Kane energy 2|p|²/m is 1.35 eV, as a mean over polarisations (0.00 along a, 0.00 along b and 4.1 along c).", "Some polarisation reaches 1 per μm at 4.02 eV, and at 4.25 eV all of them do, a spread of 0.23 eV. By axis, it is first reached at 4.25 eV along a, 4.15 eV along b and 4.02 eV along c.", "Up to 11 eV, the mean ε₂, smoothed, has peaks of 7.3 at 5.9 eV and 7.7 at 6.9 eV.", "Spin–orbit coupling, which is left out, narrows the least direct gap by 0.34 eV, and may move the onsets by as much.", "The remaining notes are on the crystal's structure and ground state.", "Another structure of this formula, one built by analogy with a form of BiGaO₃, in space group Pcca, lies 13 meV per atom below the crystal.", "Another structure of this formula, a measured one (COD 4002369) in space group R3c, lies 6 meV per atom below the crystal.", "Without spin–orbit coupling, a wide gap in r²SCAN of an oxide of Bi is typically within about 10% of the measured edge of absorption."]}, "run_times": {"this_property": ["HSE06 single point with band energies (10 atoms, 108 k-points, bands at 7 k-points): 20 s on 16 vCPUs (AMD EPYC).", "r²SCAN single point with independent-particle optics, 2 runs (10 atoms, 144 k-points): 15 s (1 k-point for the optics, 16 empty bands) and 3.3 min (28 empty bands) on 4 vCPUs (AMD EPYC).", "Together these used 20 vCPU-minutes."]}}